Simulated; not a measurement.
{"formula": "PtAs2", "space_group": "Pa-3", "property": "the gap in a hybrid made for molecules, with unscreened exchange at long range", "method": {"name": "a long-range corrected hybrid, starting from the crystal as relaxed in r²SCAN", "program": "dft", "settings": {"hybrid": "LC-wPBE"}, "run_in": "LC-ωPBE", "as_run": ["The DFT code calculated the crystal as relaxed in r²SCAN, with no atom moved, in LC-ωPBE, which has no exact exchange at short range and 100% at long range, on PBE."], "in_general": "CAM-B3LYP (Yanai et al., 2004) and LC-ωPBE (Vydrov and Scuseria, 2006) lack a crystal's screening. Spin–orbit coupling and zero-point motion are left out. Allowing for those, in our tests CAM-B3LYP's gaps were 1 to 3 eV too wide in semiconductors and main-group oxides, and LC-ωPBE's 4 to 5, reaching 5 and 7 with partly filled d shells. CAM-B3LYP was within about 1 eV in alkali halides and alkaline-earth fluorides. The DFT code gives the levels and the moments. Our own scripts find the band edges, taking levels between the k-mesh's points from a like hybrid of shorter range."}, "notes": ["The DFT code calculated the crystal as relaxed in r²SCAN, with no atom moved, in LC-ωPBE, which has no exact exchange at short range and 100% at long range, on PBE."], "values": {"band_gap_by_LC-ωPBE_in_eV": 4.48}, "structure": {"cell": {"a": 6.009}, "sites": [["Pt", "4a", 0, 0, 0], ["As", "8c", 0.384, 0.384, 0.384]], "relaxed_in": "r²SCAN", "starting_structure": "a measured one from the Crystallography Open Database"}, "notes_on_the_results": {"notes": ["Band gap (LC-ωPBE): 4.48 eV, indirect, from a point near k = (0.37, 0.37, 0) to R. The least direct gap is 5.35 eV, at a point near k = (0.2, 0, 0). r²SCAN's own gap is 0.36 eV, and its least direct gap is 1.12 eV. Here k is in the reciprocal axes of the conventional cell."]}, "run_times": {"this_calculation": ["LC-ωPBE single point (12 atoms, 5×5×5 k-mesh): 84 s on 16 vCPUs (AMD EPYC).", "The DFT code, double-range-separated hybrid single point with band energies (12 atoms, 5×5×5 k-mesh, bands at 3 k-points): 1.9 min on 16 vCPUs (AMD EPYC).", "Together these used 53 vCPU-minutes."]}}